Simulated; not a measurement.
{"formula": "MgInF5", "space_group": "C2/c", "property": "electronic permittivity and Born charges", "method": {"name": "HSE06 perturbation theory, with the ions held, on the structure from r²SCAN", "program": "dft", "known_error": "In our tests of HSE06 on 19 crystals without moments, the electronic permittivity was typically 2% from the measured one, and at worst 35% too low."}, "notes": ["The indices and the reflectance, at normal incidence, hold well below the gap and above the vibrations, and the polarisability is by Clausius and Mossotti's relation. A single permittivity is a mean over directions, and the single index and the reflectance follow from the mean electronic permittivity. The principal indices are listed lowest first, and the birefringence is their spread.", "Tensors have x along a and y in the plane of a and b, and a Born tensor is that of the atom at its site's listed position, with a row for each direction of the field. An element's sites are numbered in the structure's order.", "The structure's stability wasn't tested in HSE06.", "The remaining notes are on the crystal's structure and ground state.", "The gap of a halide in r²SCAN is typically 25 to 35% too narrow, by our tests."], "values": {"electronic_permittivity": 2.05, "refractive_index": 1.43, "principal_refractive_indices": [1.427, 1.431, 1.442], "birefringence": 0.015, "reflectance_below_the_gap": 0.032, "electronic_polarisability_Å3_per_formula_unit": 5.68, "electronic_permittivity_tensor": [[2.06, 0, -0.01], [0, 2.04, 0], [-0.01, 0, 2.07]], "born_charges_e": [{"site": "Mg", "mean": 2.15, "tensor": [[2.19, -0.12, 0.15], [-0.13, 2.28, 0.21], [0.12, 0.04, 1.99]]}, {"site": "In", "mean": 3.17, "tensor": [[3.1, 0, -0.18], [0, 3.03, 0], [-0.17, 0, 3.39]]}, {"site": "F1", "mean": -1.07, "tensor": [[-0.81, 0, 0.15], [0, -1.32, 0], [0.16, 0, -1.1]]}, {"site": "F2", "mean": -1.1, "tensor": [[-0.8, -0.07, 0.26], [-0.05, -1.25, 0.14], [0.26, 0.15, -1.25]]}, {"site": "F3", "mean": -1.02, "tensor": [[-1.43, -0.07, -0.32], [-0.05, -0.74, 0.01], [-0.32, -0.02, -0.89]]}]}, "structure": {"cell": {"a": 8.659, "b": 6.379, "c": 7.274, "beta": 114.39}, "sites": [["Mg", "4a", 0, 0, 0], ["In", "4e", 0, 0.4472, 0.25], ["F", "4e", 0, 0.1085, 0.25], ["F", "8f", 0.0168, 0.3102, 0.9618], ["F", "8f", 0.2452, 0.0404, 0.6316]], "relaxed_in": "r²SCAN", "starting_structure": "a calculated one from the Alexandria database"}, "ground_state": {"method": "r²SCAN", "program": "dft", "energy_above_hull_meV_per_atom": 21, "magnetic_order": "none"}, "run_times": {"this_property": ["HSE06 single point (14 atoms, 16 k-points): 7 s on 16 vCPUs (AMD EPYC).", "HSE06 DFPT permittivity and Born charges with their ground state (14 atoms, 16 k-points, further k-points of its own for the field's response): 53 s on 16 vCPUs (Intel Xeon).", "Together these used 16 vCPU-minutes."]}}